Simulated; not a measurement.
{"formula": "Ni2CuGa2", "space_group": "P4/mbm", "property": "optical response and colour of a metal", "method": {"name": "r²SCAN", "program": "dft", "known_error": "In our tests on 21 metals, its reflectance near 633 nm missed the measured one by 4 percentage points in the median, but by 19 to 28 in copper, TiN and AuAl₂, and in an earlier test by 38 in VN."}, "notes": ["The spectrum is that of independent particles, without local fields or spin–orbit coupling. The free electrons' damping isn't calculated, but taken as 0.1 eV. The transitions between bands are smeared by 0.1 eV, and their lifetimes, which would smooth peaks and dips, are left out.", "A reflectance is a flat surface's at normal incidence, and the colour is that of its mirror reflection in daylight. They and ε are means over polarisations. The film is free-standing and has that mean ε, and the sunlight is AM1.5G. The sphere is far smaller than the wavelength, and a value for a range is a mean over photon energy.", "r²SCAN puts the filled d bands of Cu too high, so any transitions from them begin too low, in a true metal by some tenths of an eV.", "The lowest plasmon is taken as the first energy at which ε₁ rises through zero with an ε₂ under 2, or under 5 if that zero is sharp. The strongest peak of energy loss can lie far higher. Over 8 eV ε₁ often grazes zero, so the plasmon can be many eV wide, and another zero could have counted. Its energy hasn't been tested against measurement."], "values": {"unscreened_plasma_energy_of_free_electrons_eV": 5.38, "least_unscreened_plasma_energy_over_polarisations_eV": 5.02, "polarisation_of_plasmon_and_onset": "along c", "lowest_plasmon_eV": 14.71, "interband_onset_eV": null, "reflectance_percent": {"450 nm": 54, "550 nm": 55, "633 nm": 50, "650 nm": 49}, "permittivity_at_633_nm": {"ε1": 5.5, "ε2": 20}, "interband_ε2": {"0.5 eV": 32, "0.75 eV": 20, "1 eV": 15, "1.25 eV": 12, "1.5 eV": 15, "2 eV": 20, "3 eV": 11, "5 eV": 11}, "colour_CIELAB": {"L*": 79, "a*": -4, "b*": 0, "C*": 4}, "sunlight_absorbed_by_an_opaque_piece_percent": 43, "daylight_through_a_10_nm_film_percent": 21, "width_of_hyperbolic_range_eV": 0.0, "absorption_of_a_small_sphere_in_water_um2_per_um3": {"400 to 700 nm": 15, "700 to 1350 nm": 8.1}, "mean_interband_ε2_from_800_to_2500_nm": 17}, "structure": {"cell": {"a": 6.762, "c": 2.712}, "sites": [["Ni", "4g", 0.1347, 0.6347, 0], ["Cu", "2a", 0, 0, 0], ["Ga", "4h", 0.3361, 0.8361, 0.5]], "relaxed_in": "r²SCAN", "starting_structure": "a calculated one from the Alexandria database"}, "ground_state": {"method": "r²SCAN", "program": "dft", "energy_above_hull_meV_per_atom": 96, "magnetic_order": "none"}, "notes_on_the_results": {"notes": ["The free electrons' plasma energy is 5.38 eV (5.0 across c and 6.1 along c). The plasmon is given for light polarised along c, where the crystal conducts best. That polarisation's ε₁ first rises through zero at 1.49 eV, but with an ε₂ of 5.9 that is too damped to count as a plasmon. The lowest zero that is sharp, or has little loss, is the plasmon at 14.71 eV.", "Up to 8 eV, the mean ε₂ of the transitions between bands has local peaks of 23 at 2.2 eV and 13 at 4.7 eV. For light polarised along c, the ε₂ of the transitions between bands is already over 1 at 0.3 eV, the lowest energy that is looked at, so no onset is given. A clear window, in which it stays under 1 just above the plasmon, is looked for only where the plasmon lies under 5 eV.", "At 633 nm, by axis, ε is 1.4 + 24i across c and 14 + 11i along c. Depending on the polarisation, it reflects 56% across c and 40% along c, a contrast of 16 points.", "Between 0.5 and 5 eV, a small sphere of it in water absorbs with its most prominent peak at 1.40 eV, where its cross-section for each volume is 13 μm² per μm³ and ε is −3.2 + 5.9i for the polarisation that absorbs most. By 5 eV that cross-section has risen further, to 45. The sphere's plasmon needs ε₁ near −3.5 and a small ε₂.", "From 2.18 eV to 3.33 eV, ε₁ is negative for one polarisation and positive for another, and that is the widest of several such stretches. But to count as hyperbolic it has to be larger in size than ε₂ in both, and no such range is 0.05 eV wide. Within that stretch it comes nearest at 2.40 eV, where ε is −3.8 + 21i across c and 3.7 + 20i along c."]}, "run_times": {"this_property": ["r²SCAN single point with independent-particle optics (10 atoms, 500 k-points, 143 bands, k·p interpolation between the k-points): 3.8 min on 4 vCPUs (Intel Xeon)."]}}